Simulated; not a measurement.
{"series": "Ions by the loss of F from HfF₃₋ₙ(NMe2)ₙ, in the gas", "what_changes": "the number of F ligands that NMe2 replaces, n", "about": "These values are gathered from the members' own records, and the series may have further members that aren't given here. A pair of members is compared in the methods that have both. The methods disagree on it if two put it in opposite orders, each by more than any stated margin, and it's otherwise too close to tell if one is within that margin. Signs are counted likewise. A percentage is null where the mean size is within the margin. Agreement between methods doesn't show that they're right.", "quantities": [{"quantity": "the threshold at 0 K of dissociative attachment, with the electron on what is lost, in eV", "methods_and_checks": ["A threshold is the least energy that an electron has to bring for the parts at rest, with no barrier or resonance calculated, and a negative one means that the step gives out energy. Single points in PySCF, in a triple-zeta basis with diffuse functions (quadruple zeta for CCSD(T)), on ωB97X-D3(BJ) structures, with a shared spin–orbit shift and, unless the value is vertical, zero-point energy. A member may never have been made. Each ion has the lowest form that any start reached. Other isomers weren't searched for, and may lie lower. Thresholds of attachment aren't checked against measurements."], "members": [{"member": "e⁻ + HfF3 → HfF2 + F⁻", "ωB97M-V": 3.24, "PBE0-D3(BJ)": 3.53, "r²SCAN-D4": 3.67, "B2GP-PLYP-D3(BJ)": 3.34, "CCSD(T)": 3.2}, {"member": "e⁻ + HfF2(NMe2) → HfF(NMe2) + F⁻", "ωB97M-V": 3.35, "PBE0-D3(BJ)": 3.57, "r²SCAN-D4": 3.93, "B2GP-PLYP-D3(BJ)": 3.39, "CCSD(T)": 3.28}, {"member": "e⁻ + HfF(NMe2)2 → Hf(NMe2)2 + F⁻", "ωB97M-V": 3.31, "PBE0-D3(BJ)": 3.52, "r²SCAN-D4": 3.84, "B2GP-PLYP-D3(BJ)": 3.36}], "agreement": {"margin": 0.05, "all methods": {"on_each_member's_sign": {"agree": 3, "disagree": 0}, "on_each_pair's_order": {"agree": 0, "disagree": 0, "too_close_to_tell": 3}}, "PBE0-D3(BJ) against ωB97M-V": {"on_each_member's_sign": {"agree": 3, "disagree": 0}, "on_each_pair's_order": {"agree": 0, "disagree": 0, "too_close_to_tell": 3}, "mean_difference": 0.24, "mean_absolute_difference_as_percent_of_the_mean_size": 7.3, "mean_absolute_difference_in_changes_between_members_as_percent_of_their_mean_size": 72.7}, "r²SCAN-D4 against ωB97M-V": {"on_each_member's_sign": {"agree": 3, "disagree": 0}, "on_each_pair's_order": {"agree": 2, "disagree": 0, "too_close_to_tell": 1}, "mean_difference": 0.513, "mean_absolute_difference_as_percent_of_the_mean_size": 15.6, "mean_absolute_difference_in_changes_between_members_as_percent_of_their_mean_size": 136.4}, "B2GP-PLYP-D3(BJ) against ωB97M-V": {"on_each_member's_sign": {"agree": 3, "disagree": 0}, "on_each_pair's_order": {"agree": 0, "disagree": 0, "too_close_to_tell": 3}, "mean_difference": 0.0633, "mean_absolute_difference_as_percent_of_the_mean_size": 1.9, "mean_absolute_difference_in_changes_between_members_as_percent_of_their_mean_size": 54.5}, "CCSD(T) against ωB97M-V": {"on_each_member's_sign": {"agree": 2, "disagree": 0}, "on_each_pair's_order": {"agree": 1, "disagree": 0}, "mean_difference": -0.055, "mean_absolute_difference_as_percent_of_the_mean_size": 1.7, "mean_absolute_difference_in_changes_between_members_as_percent_of_their_mean_size": 27.3}}}, {"quantity": "the threshold at 0 K of dissociative ionisation, in eV", "methods_and_checks": ["A threshold is the least energy that an electron has to bring for the parts at rest, with no barrier or resonance calculated, and a negative one means that the step gives out energy. Single points in PySCF, in a triple-zeta basis with diffuse functions (quadruple zeta for CCSD(T)), on ωB97X-D3(BJ) structures, with a shared spin–orbit shift and, unless the value is vertical, zero-point energy. A member may never have been made. Each ion has the lowest form that any start reached. Other isomers weren't searched for, and may lie lower. The check that follows covers only the members that are marked as within it. On 16 measured thresholds of dissociative ionisation (of halomethanes, three hydrides and three carbonyls), ωB97M-V is off by a mean of 0.25 eV (2.1%), which passes the limit of 3% that was set beforehand, as do its trends."], "members": [{"member": "e⁻ + HfF3 → HfF2⁺ + F + 2 e⁻", "ωB97M-V": 14.35, "PBE0-D3(BJ)": 14.27, "r²SCAN-D4": 14.44, "B2GP-PLYP-D3(BJ)": 14.38, "CCSD(T)": 14.41}, {"member": "e⁻ + HfF2(NMe2) → HfF(NMe2)⁺ + F + 2 e⁻", "ωB97M-V": 13.28, "PBE0-D3(BJ)": 13.11, "r²SCAN-D4": 13.31, "B2GP-PLYP-D3(BJ)": 13.19, "CCSD(T)": 13.3}, {"member": "e⁻ + HfF(NMe2)2 → Hf(NMe2)2⁺ + F + 2 e⁻", "ωB97M-V": 12.52, "PBE0-D3(BJ)": 12.36, "r²SCAN-D4": 12.57, "B2GP-PLYP-D3(BJ)": 12.44}], "agreement": {"margin": 0.05, "all methods": {"on_each_member's_sign": {"agree": 3, "disagree": 0}, "on_each_pair's_order": {"agree": 3, "disagree": 0}}, "PBE0-D3(BJ) against ωB97M-V": {"on_each_member's_sign": {"agree": 3, "disagree": 0}, "on_each_pair's_order": {"agree": 3, "disagree": 0}, "mean_difference": -0.137, "mean_absolute_difference_as_percent_of_the_mean_size": 1.0, "mean_absolute_difference_in_changes_between_members_as_percent_of_their_mean_size": 4.9}, "r²SCAN-D4 against ωB97M-V": {"on_each_member's_sign": {"agree": 3, "disagree": 0}, "on_each_pair's_order": {"agree": 3, "disagree": 0}, "mean_difference": 0.0567, "mean_absolute_difference_as_percent_of_the_mean_size": 0.4, "mean_absolute_difference_in_changes_between_members_as_percent_of_their_mean_size": 3.3}, "B2GP-PLYP-D3(BJ) against ωB97M-V": {"on_each_member's_sign": {"agree": 3, "disagree": 0}, "on_each_pair's_order": {"agree": 3, "disagree": 0}, "mean_difference": -0.0467, "mean_absolute_difference_as_percent_of_the_mean_size": 0.5, "mean_absolute_difference_in_changes_between_members_as_percent_of_their_mean_size": 6.6}, "CCSD(T) against ωB97M-V": {"on_each_member's_sign": {"agree": 2, "disagree": 0}, "on_each_pair's_order": {"agree": 1, "disagree": 0}, "mean_difference": 0.04, "mean_absolute_difference_as_percent_of_the_mean_size": 0.3, "mean_absolute_difference_in_changes_between_members_as_percent_of_their_mean_size": 3.7}}}, {"quantity": "the threshold at 0 K of dissociative attachment, with the electron on what remains, in eV", "methods_and_checks": ["A threshold is the least energy that an electron has to bring for the parts at rest, with no barrier or resonance calculated, and a negative one means that the step gives out energy. Single points in PySCF, in a triple-zeta basis with diffuse functions (quadruple zeta for CCSD(T)), on ωB97X-D3(BJ) structures, with a shared spin–orbit shift and, unless the value is vertical, zero-point energy. A member may never have been made. Each ion has the lowest form that any start reached. Other isomers weren't searched for, and may lie lower. Thresholds of attachment aren't checked against measurements."], "members": [{"member": "e⁻ + HfF3 → HfF2⁻ + F", "ωB97M-V": 5.78, "PBE0-D3(BJ)": 5.84, "r²SCAN-D4": 6.1, "B2GP-PLYP-D3(BJ)": 5.86, "CCSD(T)": 5.78}, {"member": "e⁻ + HfF2(NMe2) → HfF(NMe2)⁻ + F", "ωB97M-V": 6.37, "PBE0-D3(BJ)": 6.33, "r²SCAN-D4": 6.59, "B2GP-PLYP-D3(BJ)": 6.42, "CCSD(T)": 6.32}, {"member": "e⁻ + HfF(NMe2)2 → Hf(NMe2)2⁻ + F", "ωB97M-V": 6.74, "PBE0-D3(BJ)": 6.66, "r²SCAN-D4": 6.88, "B2GP-PLYP-D3(BJ)": 6.77}], "agreement": {"margin": 0.05, "all methods": {"on_each_member's_sign": {"agree": 3, "disagree": 0}, "on_each_pair's_order": {"agree": 3, "disagree": 0}}, "PBE0-D3(BJ) against ωB97M-V": {"on_each_member's_sign": {"agree": 3, "disagree": 0}, "on_each_pair's_order": {"agree": 3, "disagree": 0}, "mean_difference": -0.02, "mean_absolute_difference_as_percent_of_the_mean_size": 1.0, "mean_absolute_difference_in_changes_between_members_as_percent_of_their_mean_size": 14.6}, "r²SCAN-D4 against ωB97M-V": {"on_each_member's_sign": {"agree": 3, "disagree": 0}, "on_each_pair's_order": {"agree": 3, "disagree": 0}, "mean_difference": 0.227, "mean_absolute_difference_as_percent_of_the_mean_size": 3.6, "mean_absolute_difference_in_changes_between_members_as_percent_of_their_mean_size": 18.7}, "B2GP-PLYP-D3(BJ) against ωB97M-V": {"on_each_member's_sign": {"agree": 3, "disagree": 0}, "on_each_pair's_order": {"agree": 3, "disagree": 0}, "mean_difference": 0.0533, "mean_absolute_difference_as_percent_of_the_mean_size": 0.8, "mean_absolute_difference_in_changes_between_members_as_percent_of_their_mean_size": 5.2}, "CCSD(T) against ωB97M-V": {"on_each_member's_sign": {"agree": 2, "disagree": 0}, "on_each_pair's_order": {"agree": 1, "disagree": 0}, "mean_difference": -0.025, "mean_absolute_difference_as_percent_of_the_mean_size": 0.4, "mean_absolute_difference_in_changes_between_members_as_percent_of_their_mean_size": 8.5}}}]}